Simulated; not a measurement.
{"formula": "OsPS", "space_group": "P2_1/c", "property": "large polarons", "method": {"name": "r²SCAN, by Fröhlich's model and Feynman's solution of it, from the band masses, the Born charges and the vibrations at Γ", "program": "dft", "known_error": "In our tests on six simple semiconductors and halides, the electrons' coupling lay within 20% of the value that follows from measurements in five (listed by Devreese, arXiv:cond-mat/0004497) and was half of it in CuCl (whose measured phonon we took from memory), and holes, edges of d or f bands and compounds of Pb, Bi or Po weren't tested."}, "notes": ["Spin–orbit coupling is left out. Where an edge is made of the levels of Os, other than s levels, it can change that carrier's mass severalfold, and the other values change with the mass.", "Masses are in electron masses, at the polar phonons' energy from each band edge, and α is the Fröhlich coupling. The model leaves out short-range forces, which can trap a carrier whatever its α.", "Here k is in the reciprocal vectors of the cell that is given."], "caution": "Some of these results are doubtful; see the notes after them.", "values": {"electron_frohlich_coupling": 0.334, "electron_polaron_binding_meV": 16, "electron_polaron_mass_m_e": 1.1, "hole_frohlich_coupling": null, "hole_polaron_binding_meV": null, "hole_polaron_mass_m_e": null, "mean_longitudinal_polar_phonon_meV": 48}, "structure": {"cell": {"a": 5.775, "b": 5.779, "c": 5.84, "beta": 110.77}, "sites": [["Os", "4e", 0.2267, 0.0027, 0.2078], ["P", "4e", 0.3496, 0.1229, 0.626], ["S", "4e", 0.1632, 0.6225, 0.309]], "relaxed_in": "r²SCAN", "starting_structure": "a calculated one from the Materials Project"}, "ground_state": {"method": "r²SCAN", "program": "dft", "energy_above_hull_meV_per_atom": 74, "magnetic_order": "none"}, "notes_on_the_results": {"notes": ["ε∞ is 15.14 and ε₀ is 20.9, and 1/ε∞ − 1/ε₀, as a mean over directions, is 0.0183. The longitudinal polar modes that screen most lie between 43 and 53 meV.", "Electrons, at Γ: the conductivity mass is 1.0, and α uses ⟨√m⟩² = 1.2. Summed over the polar modes, α is 0.33, and with a mean phonon of 48 meV the length √(ħ/2mω) is 8.2 Å. The polaron is bound by 16.1 meV, and its mass is 1.1. With the band's anisotropy, the coupling is taken to add to the polaron's mass as α = 0.39 would in a round band. By direction and band, the masses run from about 0.53 to 2.4 or more, so one mass stands for them only roughly.", "Holes, at the zone-boundary point k = (0.5, 0, 0): the conductivity mass is 0.94, and α uses ⟨√m⟩² = 2.4. Summed over the polar modes, α is 0.47, and with a mean phonon of 48 meV the length √(ħ/2mω) is 5.8 Å. That is only a few atomic spacings, so the model's values are rough. The polaron is bound by 22.6 meV, and its mass is 1.1. With the band's anisotropy, the coupling is taken to add to the polaron's mass as α = 0.89 would in a round band. By direction and band, the masses run from about 0.33 to 12 or more, so one mass stands for them only roughly. None of these numbers for the holes counts as a value, since in r²SCAN another valley at the zone-boundary point k = (0, 0.5, 0.5), or a flat stretch of the band, lies within 0.05 eV of their edge, and the model leaves that out.", "With so narrow a calculated gap, ε∞ and a light band's mass can be far off, and the polarons' values with them.", "The remaining notes are on the crystal's structure and ground state.", "The crystal lies 74 meV per atom above another structure of this formula, one from our own calculations in space group P2_1/c too but with its atoms arranged differently.", "At its size, the gap in r²SCAN is typically 20 to 40% too narrow, by our tests, and can be under half the real one."]}, "run_times": {"this_property": ["r²SCAN DFPT Γ-point phonons, permittivity and Born charges with their ground state (12 atoms, 150 k-points, further k-points of its own for the field's response): 39 s on 16 vCPUs (AMD EPYC).", "r²SCAN single point with band energies, 2 runs (12 atoms, 48 k-points, bands at 105 k-points): 7 to 9 s each on 16 vCPUs (Intel Xeon).", "r²SCAN single point with band energies, 3 runs (12 atoms, 48 k-points): from 10 s to 15 s (both of those: bands at 35 k-points) on 4 vCPUs (Intel Xeon), summing to 37 s.", "Together these used 17 vCPU-minutes."]}}